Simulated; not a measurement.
{"formula": "Cs2UF6", "space_group": "Immm", "property": "effective masses", "method": {"name": "r²SCAN+U without spin–orbit coupling or phonons, as the bare bands' conductivity masses, averaged over each edge's carriers at 300 K", "program": "The DFT code and BoltzTraP2 26.3.1"}, "notes": ["A carrier's mass is the harmonic mean over directions.", "The distance to the next band is the least at one k-point, among the states within 0.1 eV of the edge.", "A density-of-states mass is that of one band with both spins which would hold as many carriers.", "The moments are held in their order, which a real crystal may have lost at 300 K. Another order, even of nearly the same energy, can halve or double a heavy mass.", "Values are capped at 50 mₑ. A heavier mass is only rough, and the interpolation's noise can make it far too light.", "These masses can depend strongly on the U, and with the same U two codes differed by a quarter in one of our tests. Real carriers in such a crystal may hop as small polarons, which are left out.", "In reality an actinide's 5f bands are much changed by spin–orbit coupling and by correlation, which are left out, so the figures for any edge that is made of them are only a rough guide.", "Coordinates of k are in the reciprocal axes of the conventional cell.", "The remaining notes are on the crystal's structure and ground state.", "The ground state's moments on uranium are the spins alone, without the orbital moments that spin–orbit coupling brings. The real moments on uranium, and their order, may be quite different, or they may vanish.", "In our tests on UO₂, CeO₂ and CeF₃, the gap in r²SCAN+U was about 1 to 3 eV too narrow (against the measured gaps in Chen and Kaltsoyannis, J. Phys. Chem. C 126, 11426, 2022; Lukens et al., Chemical Science, 2023; and Itoh et al., Journal of Luminescence, 2009).", "With spin–orbit coupling a gap in r²SCAN+U is usually too narrow, so it needn't be nearer the real one than the gap without.", "r²SCAN+U can choose the wrong magnetic order, or give one to a crystal that really has none."], "caution": "Some of these results are doubtful; see the notes after them.", "values": {"electron_mass_mₑ": 40, "electron_masses_by_direction_mₑ": {"along a": 14, "along b": "over 50", "along c": "over 50"}, "electron_density_of_states_mass_mₑ": 13, "effective_density_of_conduction_states_at_300_K_per_cm3": 1.2e+21, "conduction_bottom_at": "zone-boundary point k = (0, 0, 1)", "distance_to_the_next_conduction_band_of_its_spin_eV": 0.01, "distance_to_the_conduction_bottom_of_the_other_spin_eV": 0.93, "hole_mass_mₑ": 21, "hole_masses_by_direction_mₑ": {"along a": 7.1, "along b": "over 50", "along c": "over 50"}, "hole_density_of_states_mass_mₑ": 12, "effective_density_of_valence_states_at_300_K_per_cm3": 1e+21, "valence_top_at": "zone-boundary point k = (0, 0.5, 0.5)", "distance_to_the_next_valence_band_of_its_spin_eV": 0.2, "distance_to_the_valence_top_of_the_other_spin_eV": "over 3"}, "structure": {"cell": {"a": 4.186, "b": 6.902, "c": 13.223}, "sites": [["Cs", "4i", 0, 0, 0.3357], ["U", "2a", 0, 0, 0], ["F", "4h", 0, 0.3221, 0.5], ["F", "8l", 0, 0.2019, 0.1299]], "relaxed_in": "r²SCAN+U (U = 1 eV on uranium)", "starting_structure": "a guess, made by putting other elements into another crystal's structure, and relaxing or resizing it with learned potentials"}, "ground_state": {"method": "r²SCAN+U", "program": "dft", "energy_above_hull_meV_per_atom": 8, "magnetic_order": "ferromagnetic", "kind_of_order_is_decided_in_this_method": false}, "notes_on_the_results": {"notes": ["Electrons, whose edge lies at the zone-boundary point k = (0, 0, 1): 14.0 mₑ along a, 370 along b and 620 along c, with a harmonic mean of 39.7. Their density-of-states mass, that of one band with both spins which would hold as many carriers as all their valleys do, is 13.4 mₑ. At the edge's own wavevector, the next band of its spin lies 0.09 eV higher. Among the states within 0.1 eV of the edge, that vertical distance falls to about 0.01 eV. The other spin's edge lies about 0.93 eV higher.", "The valence band comes within 0.02 eV of its top at the zone-boundary point k = (0, 0, 1) too.", "Holes, whose edge lies at the zone-boundary point k = (0, 0.5, 0.5): 7.12 mₑ along a, 350 along b and 890 along c, with a harmonic mean of 20.8. Their band comes within 0.02 eV of that edge at the zone-boundary point k = (0, 0, 1), where the gap counts as direct. Their density-of-states mass, that of one band with both spins which would hold as many carriers as all their valleys do, is 11.7 mₑ. At the edge's own wavevector, the next band of its spin lies 0.24 eV lower. Among the states within 0.1 eV of the edge, that vertical distance falls to about 0.20 eV. The other spin's edge lies about 3.33 eV lower.", "The gap of these bands, 1.98 eV, is well under HSE06's, 3.53, so their edges may be other states than the real ones, or have other shapes.", "The remaining notes are on the crystal's structure and ground state.", "The crystal lies 8 meV per atom above another structure of this formula, one built by analogy with a form of Rb₂UF₆, in space group Cmcm.", "The magnetic order is undecided, since the lowest states are too close to rank with confidence."], "on_the_method": {"known_error": "We have no test on magnets or on bands as narrow as its electrons' and holes', whose masses depend strongly on the functional and the U, and whose real carriers often hop as small polarons."}}, "run_times": {"this_property": ["r²SCAN+U single point with band energies, 4 runs (9 atoms, 192 k-points, spin-polarised): from 15 s to 45 s (both of those: bands at 320 k-points) on 16 vCPUs, summing to 1.8 min.", "r²SCAN+U single point with band energies (9 atoms, 192 k-points, bands at 1 k-point, spin-polarised): 83 s on 4 vCPUs (Intel Xeon).", "BoltzTraP2, band interpolation and Boltzmann transport (9 atoms, 4 bands, 58 irreducible k-points): 6 s on 4 vCPUs (Intel Xeon).", "Together these used 34 vCPU-minutes."]}}